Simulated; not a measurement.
{"formula": "YO", "space_group": "Pmmn", "property": "magnetic ground state among collinear orders", "method": {"name": "r²SCAN", "program": "dft", "known_error": "On insulators without a U in our tests, it told rightly whether a magnet has a net moment or is an antiferromagnet in 124 of 135, missed measured ordered moments by 0.4 μB on average, and gave an order to 9 of 22 that really have none. Its competing phases and elements may have used any of our builds. Put on one zero, their energies agreed within 0.13 meV per atom in nine of ten, but about one magnetic run in fifty ended in another state."}, "notes": ["The moments are spins alone, and a site's is that within a sphere whose radius is about 0.4 of its atom's shortest bond.", "A label such as Y1 counts that element's sites, in the structure's order."], "caution": "Some of these results are doubtful; see the notes after them.", "values": {"magnetic_order": "antiferromagnetic", "kind_of_order_is_decided_in_this_method": true, "net_moment_μB_per_formula_unit": 0.0, "site_moments_μB": {"Y1": [0.09, -0.09], "Y2": [0.05, -0.05], "O1": [0.05, -0.05], "O2": [0.04, -0.04]}, "list_of_orders": [{"order": "the ground state's order", "energy_meV_per_magnetic_atom": -19.3}, {"order": "parallel spins", "energy_meV_per_magnetic_atom": -7.2}, {"order": "no moments", "energy_meV_per_magnetic_atom": 0}]}, "structure": {"origin_choice": 2, "cell": {"a": 3.771, "b": 11.119, "c": 5.354}, "sites": [["Y", "2a", 0.25, 0.25, 0.224], ["Y", "4e", 0.25, 0.5867, 0.288], ["O", "2b", 0.25, 0.75, 0.0344], ["O", "4e", 0.25, 0.0984, 0.4924]], "relaxed_in": "r²SCAN", "starting_structure": "a calculated one from the Alexandria database"}, "ground_state": {"method": "r²SCAN", "program": "dft", "energy_above_hull_meV_per_atom": 97}, "notes_on_the_results": {"notes": ["By their coarse meshes of k-points, the list's energies can be several meV off.", "Spins are opposed in all of the Y2–Y2 pairs at 3.53 Å and in none at 3.63 Å. The spins form (010) layers 1.9 Å apart, three up and three down.", "This is the lowest state found from nine collinear starts. The list's distances and energies, per Y, are from rougher runs with fewer k-points, on the structure relaxed from parallel spins. With the two compared states relaxed and with the full k-points, this state lies 37 meV per Y below parallel spins. Most of the moment lies outside the spheres of the atoms that count as magnetic, so these energies aren't couplings between those atoms' spins.", "In r²SCAN, a gap as narrow as this crystal's is often half the real one, or less."]}}